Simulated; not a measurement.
{"material": "KNbO₃/PbHfO₃ on PbHfO₃(001)", "family": "junctions of perovskite oxides", "design": {"substrate": "PbHfO3", "face": "001", "first": "KNbO3", "second": "PbHfO3"}, "junction": "KNbO₃/PbHfO₃ on PbHfO₃(001)", "structure": "perovskite", "substrate": "PbHfO₃", "face": "(001)", "method": {"program": "dft", "version": "0.2.0 for most permittivities and relaxations of superlattices", "settings": "PAW at 520 eV. Each layer is relaxed in r²SCAN as a strained bulk crystal. Its band edges are those of a dielectric-dependent hybrid, which is PBE0 with its share of exact exchange set once to the inverse of the layer's electronic permittivity in r²SCAN. r²SCAN adds the shifts from a finer k-mesh and from spin–orbit coupling. The potentials at the atoms of an r²SCAN superlattice line up the two layers, whose middles are held while the interfaces relax, and the barriers are the mean of its two interfaces'."}, "check_against_measurements": {"summary": "The barrier for holes was compared with five measured junctions (Schafranek et al., 2011; Treske et al., 2015; Baniecki et al., 2017; Kim et al., 2019; Hoffmann et al., 2026), which are too few for a verdict. Two of the five are photoemission values that their authors think 0.3 and 0.4 eV too small, and two more junctions were left out since laboratories disagree. Its mean error was 0.58 eV in a value, more than the measured values' mean size of 0.34 eV, and 0.43 eV in a change between two junctions, which beats predicting no change (0.73 eV) only through one of the five. Two barriers calculated as 1.1 eV were measured as 0.16 and 0.30 eV, and one calculated as −0.54 eV as 0.15 eV. HSE06, which hadn't been chosen beforehand, did better on the same five, with 0.37 eV in a value and 0.16 eV in a change. The barrier for electrons did worse than predicting no change, with a mean error of 1.2 eV on six junctions, whose values were derived from valence offsets and gaps, or from tunnelling fits that their authors call underestimates (Kim et al., 2017 and 2019; Cho et al., 2021). Alloys and the gaps are unchecked.", "properties": {"barrier for holes": {"bar": "missed, with too few cases, an error in a change of 0.43 eV, against a bar of 0.35 and 0.73 for predicting no change, and an error in a value of 0.58 eV, against a bar of 0.17", "least_change_taken_as_resolved": "0.75 eV"}}, "failed": {"barrier for electrons": "an error in a change of 0.83 eV, against a bar of 0.13 and 0.27 for predicting no change"}}, "warnings": "An alloy is one small ordered cell, the interfaces are undoped, and the atoms don't vibrate. Whether a layer could be grown, or would relax its strain, separate or take another structure, is untested. Each bulk layer keeps a centre of inversion, so a ferroelectric is calculated unpolarised. The superlattice's free planes can polarise. In five junctions with a titanate, barring their moves in the plane changed the r²SCAN line-up by up to 0.05 eV. Relaxed in the DFT code's r²SCAN, eleven alloys' lattice constants lay from 0.1% below to 0.8% above the interpolated ones, so an alloy's strains can be out by that much. Two B cations in equal amounts are in rock-salt order, whose gap may be far from a random alloy's. The layers share an AO plane at one interface and a BO₂ plane at the other, and the barriers are the mean of the two. Those planes leave no charge even where the cations' valences differ, so any electron gas is left out.", "definitions": "The barrier for electrons is the second layer's conduction edge less the first's, and that for holes is the first's valence edge less the second's. Of the four methods, the last is the result, and the only one that the check against measurements speaks of. The substrate only sets the lattice in the plane. Strain is positive under tension, against a lattice that in an alloy is interpolated linearly between calculated ones.", "barriers_from_the_first_layer_into_the_second_eV": {"r²SCAN": {"electrons": 1.681, "holes": -0.325}, "HSE06": {"electrons": 1.639, "holes": -0.571}, "dielectric-dependent hybrid": {"electrons": 1.62, "holes": -0.479}, "that hybrid with spin–orbit coupling": {"electrons": 1.284, "holes": -0.469}}, "calculated_alignment": "staggered (type II)", "layers": [{"material": "KNbO₃", "is_an_ordered_model_of_an_alloy": false, "strains_along_the_cell_vectors_in_the_plane_percent": [2.87, 2.87], "principal_strains_in_the_plane_percent": [2.87, 2.87], "strain_along_the_growth_percent": -1.0, "mean_bonds_A": {"Nb–O": 2.03}, "mean_B_O_B_angles_degrees": {"in the plane": 180.0, "across the plane": 180.0}, "electronic_permittivity_r2scan": 5.91, "share_of_exact_exchange": 0.169, "orbitals_of_the_edges_r2scan": {"valence": {"O 2p": 1.0}, "conduction": {"Nb 4d": 1.0}}, "gap_eV": {"r²SCAN": 1.768, "HSE06": 2.627, "dielectric-dependent hybrid": 2.703, "that hybrid with spin–orbit coupling": 2.67}, "structure_before_relaxing_A": {"symbols": ["O", "O", "O", "O", "O", "O", "O", "O", "O", "O", "O", "O", "Nb", "Nb", "Nb", "Nb", "K", "K", "K", "K"], "cell": [[5.814, 0.0, 0.0], [0.0, 5.814, 0.0], [0.0, 0.0, 7.857633]], "positions": [[1.30815, 1.59885, -0.196469], [4.21515, 1.30815, 0.196469], [1.59885, 4.50585, -0.196469], [4.50585, 4.21515, 0.196469], [0.290659, 0.0, 1.964408], [2.616341, 2.907, 1.964408], [1.30815, 1.59885, 4.125285], [4.21515, 1.30815, 3.732348], [1.59885, 4.50585, 4.125285], [4.50585, 4.21515, 3.732348], [-0.290659, 0.0, 5.893225], [3.197659, 2.907, 5.893225], [0.0, 0.0, 0.0], [2.907, 2.907, 0.0], [0.0, 0.0, 3.928817], [2.907, 2.907, 3.928817], [2.907, 0.0, 1.964408], [0.0, 2.907, 1.964408], [2.907, 0.0, 5.893225], [0.0, 2.907, 5.893225]]}, "structure_after_relaxing_A": {"symbols": ["O", "O", "O", "O", "O", "O", "O", "O", "O", "O", "O", "O", "Nb", "Nb", "Nb", "Nb", "K", "K", "K", "K"], "cell": [[5.814, 0.0, 0.0], [0.0, 5.814, 0.0], [0.0, 0.0, 7.911913]], "positions": [[1.453648, 1.453352, 7.912109], [4.360648, 1.453648, -0.000195], [1.453352, 4.360352, 7.912109], [4.360352, 4.360648, -0.000195], [-2.8e-05, 0.000111, 1.977978], [2.907028, 2.907111, 1.977978], [1.453648, 1.453352, 3.955762], [4.360648, 1.453648, 3.956152], [1.453352, 4.360352, 3.955762], [4.360352, 4.360648, 3.956152], [5.814028, -0.000111, 5.933935], [2.906972, 2.906889, 5.933935], [-0.0, 0.0, 0.0], [2.907, 2.907, 0.0], [-0.0, -0.0, 3.955957], [2.907, 2.907, 3.955957], [2.907208, 0.000297, 1.977978], [-0.000208, 2.907297, 1.977978], [2.906792, -0.000297, 5.933935], [0.000208, 2.906703, 5.933935]]}}, {"material": "PbHfO₃", "is_an_ordered_model_of_an_alloy": false, "strains_along_the_cell_vectors_in_the_plane_percent": [0.0, 0.0], "principal_strains_in_the_plane_percent": [0.0, 0.0], "strain_along_the_growth_percent": -0.1, "mean_bonds_A": {"Hf–O": 2.089}, "mean_B_O_B_angles_degrees": {"in the plane": 159.4, "across the plane": 159.1}, "electronic_permittivity_r2scan": 5.77, "share_of_exact_exchange": 0.173, "orbitals_of_the_edges_r2scan": {"valence": {"O 2p": 0.765, "Pb 6s": 0.226}, "conduction": {"O 2s": 0.151, "O 2p": 0.065, "Hf 5s": 0.009, "Hf 6s": 0.007, "Hf 5d": 0.074, "Pb 6p": 0.692}}, "gap_eV": {"r²SCAN": 3.124, "HSE06": 3.696, "dielectric-dependent hybrid": 3.843, "that hybrid with spin–orbit coupling": 3.484}, "structure_before_relaxing_A": {"symbols": ["O", "O", "O", "O", "O", "O", "O", "O", "O", "O", "O", "O", "Hf", "Hf", "Hf", "Hf", "Pb", "Pb", "Pb", "Pb"], "cell": [[5.814, 0.0, 0.0], [0.0, 5.814, 0.0], [0.0, 0.0, 8.222]], "positions": [[1.30815, 1.59885, -0.205556], [4.21515, 1.30815, 0.205556], [1.59885, 4.50585, -0.205556], [4.50585, 4.21515, 0.205556], [0.290692, 0.0, 2.0555], [2.616308, 2.907, 2.0555], [1.30815, 1.59885, 4.316556], [4.21515, 1.30815, 3.905444], [1.59885, 4.50585, 4.316556], [4.50585, 4.21515, 3.905444], [-0.290692, 0.0, 6.1665], [3.197692, 2.907, 6.1665], [0.0, 0.0, 0.0], [2.907, 2.907, 0.0], [0.0, 0.0, 4.111], [2.907, 2.907, 4.111], [2.907, 0.0, 2.0555], [0.0, 2.907, 2.0555], [2.907, 0.0, 6.1665], [0.0, 2.907, 6.1665]]}, "structure_after_relaxing_A": {"symbols": ["O", "O", "O", "O", "O", "O", "O", "O", "O", "O", "O", "O", "Hf", "Hf", "Hf", "Hf", "Pb", "Pb", "Pb", "Pb"], "cell": [[5.814, 0.0, 0.0], [0.0, 5.814, 0.0], [0.0, 0.0, 8.213996]], "positions": [[1.283316, 1.622323, 7.927614], [4.190316, 1.284677, 0.286381], [1.623684, 4.529323, 7.927614], [4.530684, 4.191677, 0.286381], [0.377226, 0.03562, 2.053499], [2.529774, 2.94262, 2.053499], [1.283316, 1.622323, 4.393379], [4.190316, 1.284677, 3.820616], [1.623684, 4.529323, 4.393379], [4.530684, 4.191677, 3.820616], [5.436774, -0.03562, 6.160497], [3.284226, 2.87138, 6.160497], [0.0, -0.0, 0.0], [2.907, 2.907, 0.0], [0.0, -0.0, 4.106998], [2.907, 2.907, 4.106998], [2.946276, -0.061024, 2.053499], [-0.039276, 2.845976, 2.053499], [2.867724, 0.061024, 6.160497], [0.039276, 2.968024, 6.160497]]}}], "superlattice": {"thicknesses_A": {"KNbO₃": 21.8, "PbHfO₃": 26.7}, "atoms_held": [1, 3, 6, 8, 11, 14, 17, 20, 23, 26, 29, 31, 34, 36, 39, 42, 45, 48, 51, 53, 56, 59, 63, 66, 70, 73, 76, 79, 82, 85, 89, 92, 95, 98, 102, 105, 108, 111, 115, 118], "structure_before_relaxing_A": {"symbols": ["O", "O", "O", "O", "O", "O", "O", "O", "O", "O", "O", "O", "O", "O", "O", "O", "O", "O", "O", "O", "O", "O", "O", "O", "O", "O", "O", "O", "O", "O", "O", "O", "O", "Nb", "Nb", "Nb", "Nb", "Nb", "Nb", "Nb", "Nb", "Nb", "Nb", "Nb", "K", "K", "K", "K", "K", "K", "K", "K", "K", "K", "K", "O", "O", "O", "O", "O", "O", "O", "O", "O", "O", "O", "O", "O", "O", "O", "O", "O", "O", "O", "O", "O", "O", "O", "O", "O", "O", "O", "O", "O", "O", "O", "O", "O", "O", "O", "O", "O", "O", "O", "Hf", "Hf", "Hf", "Hf", "Hf", "Hf", "Hf", "Hf", "Hf", "Hf", "Hf", "Hf", "Hf", "Pb", "Pb", "Pb", "Pb", "Pb", "Pb", "Pb", "Pb", "Pb", "Pb", "Pb", "Pb", "Pb"], "cell": [[5.814, 0.0, 0.0], [0.0, 5.814, 0.0], [0.0, 0.0, 48.453248]], "positions": [[1.453648, 1.453352, 0.000196], [1.453648, 1.453352, 7.912109], [1.453648, 1.453352, 15.824022], [4.360648, 1.453648, 7.911718], [4.360648, 1.453648, 15.823631], [1.453352, 4.360352, 0.000196], [1.453352, 4.360352, 7.912109], [1.453352, 4.360352, 15.824022], [4.360352, 4.360648, 7.911718], [4.360352, 4.360648, 15.823631], [5.813972, 0.000111, 1.977978], [5.813972, 0.000111, 9.889891], [5.813972, 0.000111, 17.801804], [2.907028, 2.907111, 1.977978], [2.907028, 2.907111, 9.889891], [2.907028, 2.907111, 17.801804], [1.453648, 1.453352, 3.955762], [1.453648, 1.453352, 11.867675], [1.453648, 1.453352, 19.779588], [4.360648, 1.453648, 3.956152], [4.360648, 1.453648, 11.868065], [4.360648, 1.453648, 19.779978], [1.453352, 4.360352, 3.955762], [1.453352, 4.360352, 11.867675], [1.453352, 4.360352, 19.779588], [4.360352, 4.360648, 3.956152], [4.360352, 4.360648, 11.868065], [4.360352, 4.360648, 19.779978], [2.8e-05, 5.813889, 5.933935], [2.8e-05, 5.813889, 13.845848], [2.906972, 2.906889, 5.933935], [2.906972, 2.906889, 13.845848], [2.906972, 2.906889, 21.757761], [0.0, 0.0, -0.0], [0.0, 0.0, 7.911913], [0.0, 0.0, 15.823826], [2.907, 2.907, 7.911913], [2.907, 2.907, 15.823826], [0.0, 0.0, 3.955957], [0.0, 0.0, 11.86787], [0.0, 0.0, 19.779783], [2.907, 2.907, 3.955957], [2.907, 2.907, 11.86787], [2.907, 2.907, 19.779783], [2.907208, 0.000297, 1.977978], [2.907208, 0.000297, 9.889891], [2.907208, 0.000297, 17.801804], [5.813792, 2.907297, 1.977978], [5.813792, 2.907297, 9.889891], [5.813792, 2.907297, 17.801804], [2.906792, 5.813703, 5.933935], [2.906792, 5.813703, 13.845848], [0.000208, 2.906703, 5.933935], [0.000208, 2.906703, 13.845848], [0.000208, 2.906703, 21.757761], [1.283316, 1.622323, 23.524878], [1.283316, 1.622323, 31.738874], [1.283316, 1.622323, 39.95287], [4.190316, 1.284677, 24.097641], [4.190316, 1.284677, 32.311637], [4.190316, 1.284677, 40.525633], [4.190316, 1.284677, 0.286381], [1.623684, 4.529323, 23.524878], [1.623684, 4.529323, 31.738874], [1.623684, 4.529323, 39.95287], [4.530684, 4.191677, 24.097641], [4.530684, 4.191677, 32.311637], [4.530684, 4.191677, 40.525633], [4.530684, 4.191677, 0.286381], [0.377226, 0.03562, 25.864759], [0.377226, 0.03562, 34.078755], [0.377226, 0.03562, 42.292751], [2.529774, 2.94262, 25.864759], [2.529774, 2.94262, 34.078755], [2.529774, 2.94262, 42.292751], [1.283316, 1.622323, 28.204639], [1.283316, 1.622323, 36.418635], [1.283316, 1.622323, 44.632631], [4.190316, 1.284677, 27.631876], [4.190316, 1.284677, 35.845872], [4.190316, 1.284677, 44.059868], [1.623684, 4.529323, 28.204639], [1.623684, 4.529323, 36.418635], [1.623684, 4.529323, 44.632631], [4.530684, 4.191677, 27.631876], [4.530684, 4.191677, 35.845872], [4.530684, 4.191677, 44.059868], [5.436774, 5.77838, 21.757761], [5.436774, 5.77838, 29.971757], [5.436774, 5.77838, 38.185753], [5.436774, 5.77838, 46.399749], [3.284226, 2.87138, 29.971757], [3.284226, 2.87138, 38.185753], [3.284226, 2.87138, 46.399749], [0.0, 0.0, 23.81126], [0.0, 0.0, 32.025256], [0.0, 0.0, 40.239252], [2.907, 2.907, 23.81126], [2.907, 2.907, 32.025256], [2.907, 2.907, 40.239252], [2.907, 2.907, 0.0], [0.0, 0.0, 27.918258], [0.0, 0.0, 36.132254], [0.0, 0.0, 44.34625], [2.907, 2.907, 27.918258], [2.907, 2.907, 36.132254], [2.907, 2.907, 44.34625], [2.946276, 5.752976, 25.864759], [2.946276, 5.752976, 34.078755], [2.946276, 5.752976, 42.292751], [5.774724, 2.845976, 25.864759], [5.774724, 2.845976, 34.078755], [5.774724, 2.845976, 42.292751], [2.867724, 0.061024, 21.757761], [2.867724, 0.061024, 29.971757], [2.867724, 0.061024, 38.185753], [2.867724, 0.061024, 46.399749], [0.039276, 2.968024, 29.971757], [0.039276, 2.968024, 38.185753], [0.039276, 2.968024, 46.399749]]}, "structure_after_relaxing_A": {"symbols": ["O", "O", "O", "O", "O", "O", "O", "O", "O", "O", "O", "O", "O", "O", "O", "O", "O", "O", "O", "O", "O", "O", "O", "O", "O", "O", "O", "O", "O", "O", "O", "O", "O", "Nb", "Nb", "Nb", "Nb", "Nb", "Nb", "Nb", "Nb", "Nb", "Nb", "Nb", "K", "K", "K", "K", "K", "K", "K", "K", "K", "K", "K", "O", "O", "O", "O", "O", "O", "O", "O", "O", "O", "O", "O", "O", "O", "O", "O", "O", "O", "O", "O", "O", "O", "O", "O", "O", "O", "O", "O", "O", "O", "O", "O", "O", "O", "O", "O", "O", "O", "O", "Hf", "Hf", "Hf", "Hf", "Hf", "Hf", "Hf", "Hf", "Hf", "Hf", "Hf", "Hf", "Hf", "Pb", "Pb", "Pb", "Pb", "Pb", "Pb", "Pb", "Pb", "Pb", "Pb", "Pb", "Pb", "Pb"], "cell": [[5.814, 0.0, 0.0], [0.0, 5.814, 0.0], [0.0, 0.0, 48.453248]], "positions": [[1.440146, 1.407428, -0.152217], [1.453648, 1.453352, 7.912109], [1.418278, 1.412294, 15.818175], [4.360648, 1.453648, 7.911718], [4.328171, 1.490357, 15.831499], [1.494835, 4.4226, -0.142023], [1.453352, 4.360352, 7.912109], [1.418868, 4.397716, 15.814724], [4.360352, 4.360648, 7.911718], [4.328173, 4.322183, 15.828698], [5.869715, -0.02493, 1.972355], [5.813972, 0.000111, 9.889891], [5.775838, -0.009348, 17.799111], [2.884735, 2.85147, 2.039636], [2.907028, 2.907111, 9.889891], [2.819571, 2.908468, 17.781537], [1.412679, 1.423214, 3.987508], [1.453648, 1.453352, 11.867675], [1.431412, 1.406092, 19.796567], [4.408606, 1.418063, 3.959673], [4.360648, 1.453648, 11.868065], [4.332826, 1.487665, 19.708866], [1.488115, 4.341669, 3.983401], [1.453352, 4.360352, 11.867675], [1.429374, 4.394548, 19.804728], [4.329084, 4.341503, 3.958324], [4.360352, 4.360648, 11.868065], [4.324667, 4.33329, 19.730848], [-0.004052, 5.784567, 5.940485], [2.8e-05, 5.813889, 13.845848], [2.915037, 2.871021, 5.949167], [2.906972, 2.906889, 13.845848], [2.95939, 2.835893, 21.700783], [-0.090579, 0.039426, 0.030173], [0.0, 0.0, 7.911913], [0.206774, -0.002255, 15.82027], [2.907, 2.907, 7.911913], [3.112955, 2.906609, 15.826146], [0.005542, 0.210245, 3.982678], [0.0, 0.0, 11.86787], [0.207156, -0.002324, 19.761438], [2.905947, 3.129167, 3.958217], [2.907, 2.907, 11.86787], [3.118572, 2.914276, 19.757716], [2.879285, 0.067361, 1.99314], [2.907208, 0.000297, 9.889891], [3.018695, 0.001643, 17.778881], [5.804437, 2.983474, 2.002177], [5.813792, 2.907297, 9.889891], [5.928556, 2.904281, 17.786039], [2.910138, 5.873165, 5.970079], [2.906792, 5.813703, 13.845848], [-0.000763, 2.964448, 5.970022], [0.000208, 2.906703, 13.845848], [0.079498, 2.937831, 21.755644], [1.313375, 1.609369, 23.764367], [1.283316, 1.622323, 31.738874], [1.298672, 1.616719, 39.988983], [4.163215, 1.231521, 23.860608], [4.190316, 1.284677, 32.311637], [4.215993, 1.303711, 40.50055], [4.428011, 1.418709, -0.011233], [1.71904, 4.602058, 23.597685], [1.623684, 4.529323, 31.738874], [1.655183, 4.553217, 39.965947], [4.565401, 4.173617, 23.964507], [4.530684, 4.191677, 32.311637], [4.570618, 4.1647, 40.475015], [4.463158, 4.361578, 0.000164], [0.322985, -0.191603, 25.856285], [0.377226, 0.03562, 34.078755], [0.346094, -0.103597, 42.2934], [2.646995, 3.09819, 25.860554], [2.529774, 2.94262, 34.078755], [2.643811, 3.073368, 42.290071], [1.304772, 1.613181, 28.130998], [1.283316, 1.622323, 36.418635], [1.304649, 1.596791, 44.538498], [4.197333, 1.282904, 27.672909], [4.190316, 1.284677, 35.845872], [4.209799, 1.288374, 44.1362], [1.652808, 4.546754, 28.18784], [1.623684, 4.529323, 36.418635], [1.704861, 4.58486, 44.504728], [4.581752, 4.156533, 27.697879], [4.530684, 4.191677, 35.845872], [4.615779, 4.120545, 44.203026], [5.604525, 5.810897, 21.694489], [5.473481, 5.708359, 29.967453], [5.436774, 5.77838, 38.185753], [5.795062, 5.687222, 46.429805], [3.287477, 2.939169, 29.974561], [3.284226, 2.87138, 38.185753], [3.182354, 2.961404, 46.397958], [0.056112, 0.017287, 23.79694], [0.0, 0.0, 32.025256], [-0.025282, 0.01601, 40.227012], [2.898181, 2.908543, 23.80692], [2.907, 2.907, 32.025256], [2.913255, 2.891554, 40.223781], [2.8444, 2.915103, -0.008379], [-0.023083, 0.038255, 27.925259], [0.0, 0.0, 36.132254], [-0.034675, 0.027344, 44.331271], [2.92189, 2.891597, 27.930355], [2.907, 2.907, 36.132254], [2.864234, 2.867352, 44.347014], [2.835565, 5.661399, 25.816573], [2.946276, 5.752976, 34.078755], [2.784851, 5.621008, 42.328112], [5.776387, 3.062493, 25.843644], [5.774724, 2.845976, 34.078755], [5.699069, 2.953965, 42.290585], [3.091624, 0.106942, 21.880868], [2.833225, 0.003436, 29.960066], [2.867724, 0.061024, 38.185753], [2.592896, -0.043156, 46.444542], [0.002788, 3.051893, 29.946207], [0.039276, 2.968024, 38.185753], [-0.19913, 3.10168, 46.422059]]}}, "run_times": ["r²SCAN relaxation of a strained layer in the DFT code, 4 runs (20 atoms): 17 to 100 s each on 16 vCPUs (AMD EPYC, Intel Xeon).", "r²SCAN bands and permittivity of a strained layer in the DFT code, 2 runs (20 atoms): 109 to 128 s each on 16 vCPUs (Intel Xeon).", "r²SCAN, HSE06, dielectric-dependent hybrid and spin–orbit levels of a strained layer in the DFT code, 2 runs (20 atoms): 96 to 195 s each on 16 vCPUs (AMD EPYC).", "r²SCAN relaxation of the superlattice (120 atoms): 461 s on 16 vCPUs (AMD EPYC)."]}